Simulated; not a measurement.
{"formula": "C18H14BrNO2", "space_group": "P-1", "property": "refractive index and optical absorption", "method": {"name": "r²SCAN+rVV10 by independent particles, moved to HSE06's gap, without excitons, local fields, phonons or spin–orbit coupling", "program": "dft", "known_error": "In our tests on three crystals of molecules or rare-gas atoms the refractive index was 6 to 9% too high, partly because their relaxed cells are denser than the measured ones."}, "notes": ["Local fields, which are strong in a molecule or a molecular ion, would lower the index most along its bonds, and can halve the birefringence, though they hardly changed a carbonate's.", "The onsets rest on HSE06's gap, which is too narrow in such crystals, and leave out excitons, which lower a real edge and so take back much of that error, or reverse it. In our two tests, that gap lay 0.3 and 0.4 eV above the measured edge of absorption.", "Coordinates of k are in the reciprocal axes of the conventional cell.", "The remaining notes are on the crystal's structure and ground state.", "In a crystal of molecules, the gap in r²SCAN+rVV10 was typically 35 to 45% narrower than by G₀W₀ in our tests."], "values": {"refractive_index_at_long_wavelengths": 1.91, "electronic_permittivity": 3.74, "refractive_index_at_589_nm": 2.05, "refractive_index_at_589_nm_by_polarisation": {"at 27° from a": 1.56, "at 48° from c": 2.08, "at 42° from c": 2.5}, "birefringence_at_long_wavelengths": 0.695, "birefringence_at_589_nm": 0.945, "abbe_number": 6.8, "onset_of_direct_absorption_at_1_per_μm_eV": 3.04, "onset_above_band_gap_eV": 0.03, "onset_of_direct_absorption_at_10_per_μm_eV": 3.18, "direct_absorption_at_589_nm_per_μm": 0, "efficiency_of_an_ideal_solar_cell_0.5_μm_thick_by_direct_absorption_percent": 4.1}, "structure": {"cell": {"a": 6.897, "b": 8.971, "c": 12.347, "alpha": 82.8, "beta": 76.68, "gamma": 76.01}, "sites": [["C", "2i", 0.0154, 0.41, 0.3502], ["C", "2i", 0.0219, 0.3344, 0.1672], ["C", "2i", 0.0873, 0.3048, 0.2691], ["C", "2i", 0.0914, 0.2292, 0.079], ["C", "2i", 0.1171, 0.5263, 0.8493], ["C", "2i", 0.1226, 0.4521, 0.668], ["C", "2i", 0.1882, 0.4203, 0.7686], ["C", "2i", 0.2018, 0.0838, 0.0867], ["C", "2i", 0.2285, 0.0089, 0.6534], ["C", "2i", 0.2271, 0.9911, 0.5437], ["C", "2i", 0.2665, 0.9852, -0.0035], ["C", "2i", 0.3199, 0.9071, 0.8334], ["C", "2i", 0.332, 0.6114, 0.1198], ["C", "2i", 0.3275, 0.8879, 0.718], ["C", "2i", 0.3247, 0.8509, 0.4992], ["C", "2i", 0.3628, 0.8327, 0.0009], ["C", "2i", 0.4275, 0.7489, 0.6705], ["C", "2i", 0.4261, 0.7298, 0.5612], ["H", "2i", 0.0682, 0.385, 0.4282], ["H", "2i", 0.047, 0.2723, -0.0001], ["H", "2i", 0.1689, 0.5009, 0.9276], ["H", "2i", 0.177, 0.3693, 0.6048], ["H", "2i", 0.15, 0.1159, 0.6909], ["H", "2i", 0.1485, 0.084, 0.4939], ["H", "2i", 0.1716, 0.6559, 0.1567], ["H", "2i", 0.1962, 0.1989, 0.2844], ["H", "2i", 0.2453, 0.0327, 0.1645], ["H", "2i", 0.2907, 0.312, 0.7856], ["H", "2i", 0.3454, 0.5414, 0.0513], ["H", "2i", 0.4115, 0.5437, 0.1822], ["H", "2i", 0.5011, 0.6213, 0.5252], ["H", "2i", 0.5048, 0.655, 0.7197], ["O", "2i", 0.3981, 0.7803, 0.8975], ["O", "2i", 0.4325, 0.7384, 0.0814], ["N", "2i", 0.2429, 0.0297, 0.8879], ["Br", "2i", 0.318, 0.8214, 0.3508]], "relaxed_in": "r²SCAN+rVV10", "starting_structure": "a measured one from the Crystallography Open Database"}, "ground_state": {"method": "r²SCAN+rVV10", "program": "dft", "energy_above_hull_meV_per_atom": 271, "magnetic_order": "none"}, "notes_on_the_results": {"notes": ["Every transition is moved up by 0.66 eV, which makes the least direct gap 3.02 eV, as in HSE06. That is also its band gap, to within 0.02 eV.", "The transition across r²SCAN+rVV10's least direct gap, at the zone-boundary point k = (0, 0, 0.5), is forbidden or nearly so: its Kane energy 2|p|²/m is under 0.01 eV. The first transition at that point whose mean Kane energy is 1 eV or more lies 0.21 eV higher.", "Some polarisation reaches 1 per μm at 3.02 eV, and at 3.46 eV all of them do, a spread of 0.44 eV. The first polarisation lies at 10° from c and the last at 29° from a, 88° apart.", "Up to 10 eV, the mean ε₂, smoothed by 0.1 eV, has 6 peaks, of which the lowest in energy and the most prominent are 8.4 at 3.3 eV, 2.7 at 4.7 eV, 3.1 at 6.0 eV and 1.6 at 7.1 eV.", "The mean indices, the absorption, its onsets and the efficiency are from n and k averaged over the three principal polarisations, whose permittivities are the eigenvalues of the complex tensor. The electronic permittivity is the mean of those eigenvalues in the static limit, and so needn't be the mean index squared.", "Sunlight (AM1.5G) offers 1.8 mA/cm² above the band gap of 3.01 eV, of which a film 500 nm thick on a mirror, with no reflection at its front, absorbs 1.6. With only the radiative loss of a perfect absorber with that gap, a film's efficiency would be 4.1%.", "The remaining notes are on the crystal's structure and ground state.", "Its volume ends 5% smaller than in the measured structure from which it began. The calculation leaves out thermal and zero-point expansion."]}, "run_times": {"this_property": ["HSE06 single point with band energies (72 atoms, 12 k-points, bands at 8 k-points): 63 s on 32 vCPUs (Intel Xeon).", "r²SCAN+rVV10 single point with independent-particle optics (72 atoms, 24 k-points, 284 bands, k·p interpolation between the k-points): 74 s on 16 vCPUs (Intel Xeon).", "r²SCAN+rVV10 single point with independent-particle optics (72 atoms, 24 k-points, 1 k-point for the optics, 93 empty bands): 76 s on 16 vCPUs (Intel Xeon).", "Together these used 74 vCPU-minutes."]}}